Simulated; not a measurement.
{"formula": "Na2C2O4N8·3H2O", "space_group": "C2", "property": "second-order optical susceptibility", "method": {"name": "r²SCAN perturbation theory to third order, for the electrons at low frequency with the ions held", "program": "The DFT code, with our own scripts for the figures over directions", "known_error": "In our tests on 17 crystals with gaps over 1.5 eV in r²SCAN, a main entry was typically 15% from the one measured with infrared light and at worst 3 times it, in NaNO₂, and small entries were far rougher."}, "notes": ["The response has local fields but no excitons, and keeps r²SCAN's own gap, which is about 1.8 eV on its k-mesh, though a mesh can miss the band edges.", "d is half of χ⁽²⁾, in Voigt's notation with x along a, y along b and z normal to both. Symmetry, and Kleinman's at low frequency, gives the entries that aren't listed, and all change sign in the inverted crystal.", "A powder's d is Kurtz and Perry's root mean square over orientations, which ignores phase matching. The largest d is a size, without its sign.", "Miller's ratio is the powder's d over the cube of the mean linear susceptibility.", "The groups that contain hydrogen are held in one orientation here. In a real crystal such groups often turn or are disordered, which can average their share of the effect away.", "The remaining notes are on the crystal's structure and ground state.", "The gap in r²SCAN is typically 20 to 30% too narrow, by our tests."], "values": {"powder_d_pm_per_V": 2.06, "largest_d_with_pump_and_harmonic_polarised_alike_pm_per_V": 3.28, "light_polarised_for_that_d": "at θ = 70° from z and φ = 146° from x", "d_pm_per_V": {"d16": 2.57, "d22": -2.24, "d14": -1.34, "d23": 0.11}, "refractive_indices_for_light_polarised": {"at θ = 21° from z and φ = 0° from x": 1.389, "along b": 1.583, "at θ = 69° from z and φ = 180° from x": 2.036}, "miller_ratio_pm_per_V": 0.321}, "structure": {"cell": {"a": 8.803, "b": 12.433, "c": 6.102, "beta": 129.2}, "sites": [["Na", "4c", 0.2286, 0, 0.5855], ["C", "4c", 0.1064, 0.2753, 0.4206], ["O", "2a", 0, 0.5868, 0], ["O", "4c", 0.0937, 0.9613, 0.8202], ["O", "4c", 0.1599, 0.7394, 0.8611], ["O", "4c", 0.2474, 0.1152, 0.2826], ["N", "4c", 0.0524, 0.3721, 0.4602], ["N", "4c", 0.0564, 0.1808, 0.4633], ["N", "4c", 0.2097, 0.2928, 0.3265], ["N", "4c", 0.2353, 0.7123, 0.7481], ["H", "4c", 0.0571, 0.6347, 0.9425], ["H", "4c", 0.1342, 0.8866, 0.8726], ["H", "4c", 0.1565, 1.0028, 0.9919]], "relaxed_in": "r²SCAN", "starting_structure": "a measured one from the Crystallography Open Database"}, "ground_state": {"method": "r²SCAN", "program": "dft", "energy_above_hull_meV_per_atom": 477, "magnetic_order": "none"}, "run_times": {"this_property": ["r²SCAN DFPT Raman tensors and χ⁽²⁾ with their ground state (25 atoms, 4×4×4 k-mesh, further k-points of its own for the field's response): 86 s on 16 vCPUs (AMD EPYC)."]}}